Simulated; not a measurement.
{"formula": "MgHg3Se4", "space_group": "P-43m", "property": "point defect", "of": {"defect": "Ni on Mg's site"}, "method": {"name": "HSE06 supercell at one k-point, with the atoms held where r²SCAN+rVV10 left them after a search in PBEsol, and corrected for its size", "program": "VASP 6.6.1, with our DFT code for the band gap and the permittivities, and pydefect 0.10.1 for the correction", "known_error": "Twelve levels of V to Ni in five semiconductors, none an oxide or halide, lay 0.2 eV too near the valence band on average and up to 0.75."}, "notes": ["Charges from +4 to −2 were calculated, in a supercell of 48 atoms whose images lie 10.5 Å apart. There, at one mean-value k-point, away from Γ, VASP relaxed 33 defect structures with PBEsol, and then, with r²SCAN+rVV10, the best at each charge that the defect held. A relaxation stops, often at its first step in the second functional, once it is predicted to gain under 4 meV more in the first or 8 meV in the second, and that gain is counted. One that runs out of steps may have up to 50 meV left. The size correction (after Kumagai and Oba) uses a static permittivity of 18.2, from our DFT code's perturbation theory with r²SCAN. That functional gives this crystal a direct gap of only 0.33 eV, so the permittivity is a rough one, from a coarse k-mesh that avoids the points of high symmetry.", "Where Ni has a partly filled d or f shell, its levels are less sure, since its structures and spins come from semilocal functionals, and a hybrid too can misplace such a shell.", "An electron that might trap itself beside it wasn't sought. Only the nearest neighbours are listed, so longer bonds may be left out.", "The remaining notes are on the crystal's structure and ground state.", "The ground state's two gaps alone don't show whether spin–orbit coupling has inverted the bands."], "caution": "Some of these results are doubtful; see the notes after them.", "values": {"host_band_gap_eV": 0.77, "stable_charges": [0], "transition_levels": []}, "structure": {"cell": {"a": 6.089}, "sites": [["Mg", "1a", 0, 0, 0], ["Hg", "3c", 0, 0.5, 0.5], ["Se", "4e", 0.2437, 0.2437, 0.2437]], "relaxed_in": "r²SCAN+rVV10", "starting_structure": "a calculated one, made by putting other elements into a structure from the Materials Project or the Crystallography Open Database and relaxing it with the learned potential PET-OMat"}, "ground_state": {"method": "r²SCAN+rVV10", "program": "our DFT code", "energy_above_hull_meV_per_atom": 37, "magnetic_order": "none"}, "notes_on_the_results": {"notes": ["VASP then ran HSE06 on four of the defect's structures and on the perfect cell, with the atoms held. Those are the states that were stable in r²SCAN or might become so, with any other spin that lay lowest in PBEsol but that neither of the two could hold, and the hybrid hasn't tested any other charge. The valence-band top is the perfect cell's highest level, moved by r²SCAN's step from its k-point to the true top, and the gap of 0.8 eV is HSE06's by our DFT code. These values leave out spin–orbit coupling, which narrows the ground state's gap by 0.10 eV.", "The defect is neutral at every Fermi level, with no level found in the gap. No positive state was found to be stable in the gap (though the crossing (+1/0) lies only 0.21 eV inside the valence band). No negative state was found to be stable in the gap.", "Counting from the valence-band top, the study from r²SCAN+rVV10's energies, in the same gap, has (+1/0) at 0.23 eV.", "At a charge of 0, with two unpaired electrons and 85% of the atoms' spin on one Ni, it has 4 Se at 2.37 to 2.40 Å, where Mg had 4 Se at 2.57 Å.", "In HSE06 some of the charge is in a band at a charge of +2, so that state is left out.", "Another form of this crystal is 1 meV per atom lower, so this one may be unstable to a distortion that this supercell can't hold.", "The remaining notes are on the crystal's structure and ground state.", "In r²SCAN+rVV10, a gap as narrow as this crystal's is often half the real one, or less."]}, "run_times": {"this_property": ["Our DFT code, r²SCAN single point, 2 runs (8 atoms): 5 s (54 k-points) and 7 s (256 k-points) on 4 vCPUs (AMD EPYC).", "Our DFT code, r²SCAN single point with band energies, 3 runs (8 atoms, 5×5×5 k-mesh): from 6 s (bands at 2 k-points) to 10 s (bands at 36 k-points) on 4 vCPUs (AMD EPYC), summing to 25 s.", "Our DFT code, HSE06 single point with band energies (8 atoms, 5×5×5 k-mesh, bands at 1 k-point): 47 s on 16 vCPUs (AMD EPYC).", "Our DFT code, r²SCAN single point with band energies (8 atoms, 5×5×5 k-mesh, bands at 4 k-points): 7 s on 4 vCPUs (AMD EPYC).", "Our DFT code, r²SCAN DFPT permittivity and Born charges with their ground state (8 atoms, 32 k-points): 3.6 min on 4 vCPUs (AMD EPYC).", "Our DFT code, r²SCAN DFPT Γ-point phonons with their ground state (8 atoms, 32 k-points): 11 min on 4 vCPUs (AMD EPYC).", "pydefect, finite-size charge corrections, 37 runs: 2 to 4 s each on 4 vCPUs (AMD EPYC), summing to 95 s.", "Its runs, timed or not, include those on the perfect crystal, and the semilocal search for the defect's structures."]}}